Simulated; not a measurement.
{"formula": "BaIr3Si2", "space_group": "P6/mmm", "property": "electric field gradients and quadrupole couplings", "method": {"name": "r²SCAN", "program": "dft", "known_error": "These runs use's own PAW data, which differ from the ground state's."}, "notes": ["The gradients are for atoms at rest. Vzz is the tensor's principal value of largest size. A coupling is the size of eQVzz/h, for the isotope's tabulated quadrupole moment Q (Stone, IAEA, INDC(NDS)-0833, 2021).", "Spin–orbit coupling is left out, which can move the gradients at and beside Ir. In our tests it moved some heavy elements' by next to nothing, and Bi's in Bi₂Se₃ by over half."], "caution": "Some of these results are doubtful; see the notes after them.", "values": {"sites": {"Ba": {"Vzz_1e21_V_per_m2": 18.5, "asymmetry": 0.0, "isotope": "137Ba", "quadrupole_coupling_size_MHz": 106, "highest_NQR_line_MHz": 52.8}, "Ir": {"Vzz_1e21_V_per_m2": 6.02, "asymmetry": 0.44, "Vzz_axis": "along c", "isotope": "191Ir", "quadrupole_coupling_size_MHz": 119, "highest_NQR_line_MHz": 61.3}, "Si": {"Vzz_1e21_V_per_m2": -2.14, "asymmetry": 0.0}}}, "structure": {"cell": {"a": 5.816, "c": 3.577}, "sites": [["Ba", "1a", 0, 0, 0], ["Ir", "3g", 0.5, 0, 0.5], ["Si", "2c", "1/3", "2/3", 0]], "relaxed_in": "r²SCAN", "starting_structure": "a calculated one from the Alexandria database"}, "ground_state": {"method": "r²SCAN", "program": "dft", "energy_above_hull_meV_per_atom": 73, "magnetic_order": "none"}, "notes_on_the_results": {"notes": ["At Ir, a coarser mesh of k-points changes the gradient by 9%.", "By Löwdin's projections in the DFT code, Ir's d orbitals hold 8.14 electrons, and dxy + dx²−y² − (dxz + dyz)/2 − dz² is 0.00, with z along the axis of Vzz. These counts move charge from anions to cations, so they compare only between sites with like neighbours, and to about 0.03 electron. A positive imbalance makes Vzz more positive, but uneven p orbitals, which aren't counted, often outweigh it.", "The gradient at Ir is less sure than the known error says.", "At Ba and Si, a coarser mesh of k-points may change the gradient by up to a quarter, or by 0.04 × 10²¹ V/m² where it is small."]}, "run_times": {"this_property": ["r²SCAN single point with electric field gradients (6 atoms, 4,508 k-points): 35 s on 4 vCPUs (Intel Xeon).", "r²SCAN single point with electric field gradients on a coarser k-mesh as a check (6 atoms, 2,178 k-points): 14 s on 4 vCPUs (Intel Xeon).", "r²SCAN single point (6 atoms, 1,134 k-points): 12 s on 4 vCPUs (AMD EPYC).", "Together these used 4.1 vCPU-minutes."]}}